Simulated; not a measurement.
{"formula": "Zr5Sn3Si", "space_group": "P6_3/mcm", "property": "relaxed structure and formation energy", "method": {"name": "r²SCAN", "program": "dft", "known_error": "On alloys and other crystals with few anions or none in our tests, it missed measured formation enthalpies by 0.05 eV per atom and volumes by 1.5% on average."}, "notes": ["A learned potential took the relaxation's first steps, and DFT finished it. No distortion of lower symmetry was looked for, except any that an order of spins or orbitals brings, so the crystal may be unstable against one.", "The values with spin–orbit coupling rest on a further run, with no atom moved. All the others leave it out.", "The hull is built from a list of measured and predicted phases of these elements, in the same method. Most of those were relaxed by a learned potential and then loosely by DFT, which in a few left the potential's cell as it was.", "In our tests the cohesive energies of 22 transition metals missed by 0.4 eV per atom on average, and a compound carries its elements' errors in proportion.", "The states at the Fermi level are averaged over about 0.1 eV.", "A label such as Zr1 counts that element's sites, in the structure's order.", "Our list of phases has no other structure of this formula, so none was compared.", "r²SCAN puts grey tin, the reference for Sn, about 0.1 eV per atom too far below white tin, the metal (against the real difference in Mehl et al., arXiv:2010.07168). So a metal's formation energy can be about 0.1 eV too high for each Sn atom, as our fit to measured intermetallics also finds, with a wide scatter. That changes its energy above the hull only where elemental Sn is a competing phase."], "values": {"formation_energy_eV_per_atom": -0.774, "energy_above_hull_meV_per_atom": 0, "cohesive_energy_eV_per_atom": 5.54, "band_gap_eV": 0.0, "states_at_fermi_level_per_eV_per_atom": 0.52, "unenhanced_sommerfeld_coefficient_mJ_per_K2_per_mol_of_atoms": 1.22, "density_g_per_cm3": 7.29, "volume_Å3_per_atom": 21.28, "magnetic_order": "none", "formation_energy_with_spin_orbit_eV_per_atom": -0.776, "band_gap_with_spin_orbit_eV": 0.0, "states_at_fermi_level_with_spin_orbit_per_eV_per_atom": 0.52, "dimensions_of_bonding": 3, "is_polar": false, "nearest_neighbours_Å": {"Zr–Si": 2.67, "Zr–Zr": 2.94, "Zr–Sn": 3.01}, "neighbours": {"Zr1": "8 Zr (2 at 2.94 and 6 at 3.59 Å) and 6 Sn at 3.04 Å", "Zr2": "2 Si at 2.67 Å (67° apart), 5 Sn (2 at 3.01, 1 at 3.02 and 2 at 3.17 Å) and 8 Zr (4 at 3.59 and 4 at 3.69 Å)", "Sn": "9 Zr at 3.01 to 3.17 Å and 2 Sn at 3.46 Å", "Si": "6 Zr at 2.67 Å and 2 Si at 2.94 Å"}, "shortest_distances_of_other_pairs_Å": {"Sn–Si": 3.73}, "lowest_mixture_of_other_formulas": [{"formula": "Zr5Sn4", "space_group": "P6_3/mcm", "share_of_atoms": 0.75, "formation_energy_eV_per_atom": -0.65, "structure_is_from": "the Materials Project"}, {"formula": "Zr3Si2", "space_group": "P4/mbm", "share_of_atoms": 0.139, "formation_energy_eV_per_atom": -0.928, "structure_is_from": "the Materials Project"}, {"formula": "ZrSi", "space_group": "Cmcm", "share_of_atoms": 0.111, "formation_energy_eV_per_atom": -0.98, "structure_is_from": "the Materials Project"}], "energy_above_that_mixture_meV_per_atom": -49}, "structure": {"cell": {"a": 8.677, "c": 5.875}, "sites": [["Zr", "4d", "1/3", "2/3", 0], ["Zr", "6g", 0.2575, 0, 0.25], ["Sn", "6g", 0.6051, 0, 0.25], ["Si", "2b", 0, 0, 0]], "relaxed_in": "r²SCAN", "before_relaxation": {"source": "a calculated one from the Materials Project", "space_group": "P6_3/mcm", "cell": {"a": 8.681, "c": 5.875}, "sites": [["Zr", "4d", "1/3", "2/3", 0], ["Zr", "6g", 0.2575, 0, 0.25], ["Sn", "6g", 0.6051, 0, 0.25], ["Si", "2b", 0, 0, 0]]}}, "notes_on_the_results": {"notes": ["The formation energy is relative to ω-Zr (lower in r²SCAN than its usual form), grey Sn and diamond Si.", "The relaxed crystal is itself among the listed phases, one from the Materials Project, and the Materials Project or the COD lists a sample in its space group.", "No lower state came from starting with parallel or opposed spins."]}, "run_times": {"relaxation_and_ground_state": ["r²SCAN single point, 7 runs (18 atoms): from 14 s (96 k-points, light settings) to 1.9 min (96 k-points, spin-polarised, light settings) on 4 vCPUs (AMD EPYC), summing to 7.9 min.", "r²SCAN single point, 4 runs: from 9 s (18 atoms, 324 k-points) to 77 s (36 atoms, 48 k-points, spin-polarised, light settings) on 16 vCPUs (AMD EPYC), summing to 2.6 min.", "r²SCAN relaxation, 2 runs (18 atoms): 42 s (175 k-points, 5 steps) and 46 s (324 k-points, 4 steps) on 16 vCPUs (AMD EPYC).", "r²SCAN single point with band energies (18 atoms, 175 k-points, bands at 78 k-points): 19 s on 16 vCPUs (AMD EPYC).", "r²SCAN single point with density of states (18 atoms, 80 k-points, 640-point k-mesh for the density of states): 15 s on 16 vCPUs (Intel Xeon).", "r²SCAN+SOC single point with density of states (18 atoms, 80 k-points, 640-point k-mesh for the density of states): 2.5 min on 16 vCPUs (AMD EPYC).", "Together these used 2.4 vCPU-hours."]}}